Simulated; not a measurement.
{"formula": "YBiIrO6", "space_group": "P-31c", "property": "Bader charges", "method": {"name": "r²SCAN, with Bader's analysis of the density", "program": "our DFT code", "known_error": "In our tests on over 100 crystals, our DFT code's and VASP's mean charges of an element differed by 0.01 e in the median, and by about 0.3 e at most, in perchlorates, where our DFT code's match a calculation with all the electrons."}, "notes": ["A Bader charge is not an oxidation state: in a salt it's usually smaller, and in an alloy it also counts how the atoms share the space.", "Our own script averages the atoms' charges, and gives any maximum of the density on a bond between two like atoms of a non-metal or metalloid to those atoms.", "The values leave out spin–orbit coupling.", "The remaining notes are on the crystal's structure and ground state.", "The ground state's two gaps alone don't show whether spin–orbit coupling has inverted the bands.", "With spin–orbit coupling a gap in r²SCAN is usually too narrow, unless the bands are inverted, so it needn't be nearer the real one than the gap without.", "The magnetic orders were compared without spin–orbit coupling, which is strong on Ir, and can change which is lowest.", "r²SCAN can choose the wrong magnetic order, or give one to a crystal that really has none."], "caution": "The crystal's structure or ground state is in some doubt; see the notes after the results.", "structure": {"cell": {"a": 5.529, "c": 9.447}, "sites": [["Y", "2c", "1/3", "2/3", 0.25], ["Bi", "2b", 0, 0, 0], ["Ir", "2d", "2/3", "1/3", 0.25], ["O", "12i", 0.0413, 0.3787, 0.6346]], "relaxed_in": "r²SCAN", "starting_structure": "a calculated one from the Alexandria database"}, "values": {"mean_charges_e": {"Y": 2.26, "Bi": 2.08, "Ir": 2.23, "O": -1.1}, "mean_basin_volumes_Å3": {"Y": 12.5, "Bi": 18.0, "Ir": 10.8, "O": 14.0}}, "ground_state": {"method": "r²SCAN", "program": "our DFT code", "energy_above_hull_meV_per_atom": 85, "magnetic_order": "antiferromagnetic"}, "notes_on_the_results": {"notes": ["The remaining notes are on the crystal's structure and ground state.", "Without a U, the gap in r²SCAN of a compound with moments on an open d shell can be several times too narrow."]}, "run_times": {"this_property": ["Our DFT code, r²SCAN single point with Bader charges (18 atoms, 196 k-points, spin-polarised): 23 s on 16 vCPUs (AMD EPYC)."]}}